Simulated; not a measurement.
{"formula": "LaCuGa2Si", "space_group": "Imm2", "property": "relaxed structure and formation energy", "method": {"name": "r²SCAN", "program": "dft", "known_error": "On alloys and other crystals with few anions or none in our tests, it missed measured formation enthalpies by 0.05 eV per atom and volumes by 1.5% on average. Its competing phases and elements may have used any of our builds. Put on one zero, their energies agreed within 0.13 meV per atom in nine of ten, but about one magnetic run in fifty ended in another state."}, "notes": ["A learned potential took the relaxation's first steps, and DFT finished it. No distortion of lower symmetry was looked for, except any that an order of spins or orbitals brings, so the crystal may be unstable against one.", "The hull is built from a list of measured and predicted phases of these elements, in the same method. Most of those were relaxed by a learned potential and then loosely by DFT, which in a few left the potential's cell as it was.", "In our tests the cohesive energies of 22 transition metals missed by 0.4 eV per atom on average, and a compound carries its elements' errors in proportion.", "The states at the Fermi level are averaged over about 0.1 eV.", "A label such as Ga1 counts that element's sites, in the structure's order.", "The formation energy is relative to double hcp La, fcc Cu, α-Ga and diamond Si.", "Our list of phases has no other structure of this formula, so none was compared."], "values": {"formation_energy_eV_per_atom": -0.542, "energy_above_hull_meV_per_atom": 51, "cohesive_energy_eV_per_atom": 4.18, "band_gap_eV": 0.0, "states_at_fermi_level_per_eV_per_atom": 0.25, "unenhanced_sommerfeld_coefficient_mJ_per_K2_per_mol_of_atoms": 0.58, "density_g_per_cm3": 6.63, "volume_Å3_per_atom": 18.54, "magnetic_order": "none", "dimensions_of_bonding": 3, "is_polar": true, "nearest_neighbours_Å": {"Ga–Si": 2.45, "Cu–Si": 2.46, "Ga–Ga": 2.5, "La–Ga": 3.26}, "neighbours": {"La": "8 Ga (4 at 3.26, 2 at 3.30 and 2 at 3.34 Å), 4 Si at 3.26 Å and 4 Cu (2 at 3.27 and 2 at 3.36 Å) [1 more Si at 3.85 Å]", "Cu": "2 Si at 2.46 Å, 6 Ga (2 at 2.56 and 4 at 3.02 Å) and 4 La (2 at 3.27 and 2 at 3.36 Å)", "Ga1": "1 Si at 2.45 Å, 2 Ga at 2.50 Å, 2 Cu at 2.56 Å and 4 La at 3.26 Å", "Ga2": "2 Ga at 2.50 Å, 2 Si at 2.51 Å, 4 Cu at 3.02 Å and 4 La (2 at 3.30 and 2 at 3.34 Å) [distorted cuboctahedron]", "Si": "3 Ga (1 at 2.45 and 2 at 2.51 Å), 2 Cu at 2.46 Å and 4 La at 3.26 Å [1 more La at 3.85 Å]"}, "lowest_mixture_of_other_formulas": [{"formula": "La2CuGa7", "space_group": "P4mm", "share_of_atoms": 0.4, "formation_energy_eV_per_atom": -0.595, "structure_is_by_analogy": true}, {"formula": "LaCu2Si2", "space_group": "I4/mmm", "share_of_atoms": 0.4, "formation_energy_eV_per_atom": -0.615, "structure_is_from": "the Materials Project"}, {"formula": "LaGa3", "space_group": "C2/m", "share_of_atoms": 0.16, "formation_energy_eV_per_atom": -0.682, "structure_is_by_analogy": true}, {"formula": "Si", "share_of_atoms": 0.04}], "energy_above_that_mixture_meV_per_atom": 51}, "structure": {"cell": {"a": 4.244, "b": 4.304, "c": 10.15}, "sites": [["La", "2a", 0, 0, 0], ["Cu", "2b", 0, 0.5, 0.2432], ["Ga", "2a", 0, 0, 0.3793], ["Ga", "2b", 0, 0.5, 0.7485], ["Si", "2a", 0, 0, 0.6207]], "relaxed_in": "r²SCAN", "before_relaxation": {"source": "a calculated one from the Alexandria database", "space_group": "Imm2", "cell": {"a": 4.261, "b": 4.335, "c": 10.218}, "sites": [["La", "2a", 0, 0, 0], ["Cu", "2b", 0, 0.5, 0.2427], ["Ga", "2a", 0, 0, 0.3798], ["Ga", "2b", 0, 0.5, 0.7467], ["Si", "2a", 0, 0, 0.6203]]}}, "notes_on_the_results": {"notes": ["No lower state came from starting with parallel spins.", "Its electrons could fill whole bands, but these overlap the next by at least 1.17 eV."]}, "run_times": {"relaxation_and_ground_state": ["The learned potential PET-MAD, first guess at the structure, which DFT may not use (5 atoms): 23 s on 4 vCPUs (Intel Xeon).", "r²SCAN single point, 5 runs (5 atoms): from 9 s (120 k-points, spin-polarised) to 14 s (960 k-points) on 4 vCPUs (AMD EPYC), summing to 56 s.", "r²SCAN relaxation (5 atoms, 400 k-points, 6 steps): 23 s on 4 vCPUs (AMD EPYC).", "r²SCAN relaxation (5 atoms, 960 k-points, 4 steps): 8 s on 16 vCPUs (AMD EPYC).", "r²SCAN single point with band energies (5 atoms, 480 k-points, bands at 363 k-points): 20 s on 4 vCPUs (AMD EPYC).", "Together these used 10 vCPU-minutes."]}}